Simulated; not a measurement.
{"formula": "Na4PdPtH4", "space_group": "P4/mmm", "property": "plasma frequency and Fermi velocity", "method": {"name": "r²SCAN", "program": "The DFT code and BoltzTraP2 26.3.1", "known_error": "In our tests on 28 metals, its plasma frequencies missed the measured ones by 13% in the median and were mostly too high, most of all in the magnets Fe and FeSn, at 1.7 and 2.6 times the measured."}, "notes": ["BoltzTraP2 interpolated the bands from 2356 irreducible k-points. The sums over the Fermi surface are at 300 K, without spin–orbit coupling. The plasma frequency is Drude's, unscreened. All electrons are taken to have one mean free path λ, which isn't calculated. Correlations that make electrons heavier are left out."], "structure": {"cell": {"a": 3.57, "c": 11.109}, "sites": [["Na", "2g", 0, 0, 0.3654], ["Na", "2h", 0.5, 0.5, 0.1406], ["Pd", "1a", 0, 0, 0], ["Pt", "1d", 0.5, 0.5, 0.5], ["H", "2g", 0, 0, 0.1516], ["H", "2h", 0.5, 0.5, 0.3506]], "relaxed_in": "r²SCAN", "starting_structure": "a calculated one from the Materials Project"}, "values": {"plasma_frequency_eV": 1.51, "rms_fermi_velocity_1e5_m_per_s": 4.55, "resistivity_times_mean_free_path_1e-16_ohm_m2": 106, "lowest_plasma_frequency_eV": 0.5, "highest_plasma_frequency_eV": 1.81, "resistivity_times_mean_free_path_along_best_axis_1e-16_ohm_m2": 74.3, "resistivity_times_mean_free_path_along_worst_axis_1e-16_ohm_m2": 725}, "ground_state": {"method": "r²SCAN", "program": "dft", "energy_above_hull_meV_per_atom": 1, "magnetic_order": "none"}, "notes_on_the_results": {"notes": ["The plasma frequency is 1.81 eV in the ab plane and 0.50 along c, with a root mean square of 1.51. On their own k-mesh, these sums have 0.059 states per eV and atom at the Fermi level.", "The resistivity times λ is 74.3 × 10⁻¹⁶ Ω m² in the ab plane and 725 along c, with a harmonic mean of 106."]}, "run_times": {"this_property": ["r²SCAN single point with band energies (10 atoms, 324 k-points, bands at 60 k-points): 23 s on 4 vCPUs (Intel Xeon).", "r²SCAN single point with band energies, 8 runs (10 atoms, 324 k-points): from 4 s (bands at 320 k-points) to 21 s (bands at 2,356 k-points) on 16 vCPUs, summing to 73 s.", "BoltzTraP2, band interpolation and Boltzmann transport, 5 runs (10 atoms, 4 bands): from 5 s (60 irreducible k-points) to 35 s (2,356 irreducible k-points) on 4 vCPUs, summing to 59 s.", "Together these used 25 vCPU-minutes."]}}